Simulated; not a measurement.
{"formula": "CaMnO2", "space_group": "Fd-3m", "property": "magnetic ground state among collinear orders", "method": {"name": "r²SCAN+U (U = 1.7 eV on Mn)", "program": "dft", "known_error": "On oxides and halides with a U in our tests, it told rightly whether a magnet has a net moment or is an antiferromagnet in 158 of 184, missed measured ordered moments by 0.3 μB on average, and gave an order to 10 of 11 that really have none. Its competing phases and elements may have used any of our builds. Put on one zero, their energies agreed within 0.13 meV per atom in nine of ten, but about one magnetic run in fifty ended in another state."}, "notes": ["The moments are spins alone, and a site's is that within a sphere whose radius is about 0.4 of its atom's shortest bond.", "In our tests on oxides of divalent Mn or Ni, the gap in r²SCAN with a U was mostly too narrow, by up to 1.8 eV."], "caution": "Some of these results are doubtful; see the notes after them.", "values": {"magnetic_order": "antiferromagnetic", "kind_of_order_is_decided_in_this_method": true, "net_moment_μB_per_formula_unit": 0.0, "site_moments_μB": {"Mn": [4.32, -4.32], "O": [0.03, -0.03]}, "list_of_orders": [{"order": "the ground state's order (spins opposed in 2/3 of the Mn–Mn pairs at 3.27 Å and 1/3 at 5.66 Å)", "energy_meV_per_magnetic_atom": -11.8}, {"order": "spins opposed in 2/3 of the Mn–Mn pairs at 3.27 Å and 2/3 at 5.66 Å", "energy_meV_per_magnetic_atom": -11.3}, {"order": "spins opposed in half of the Mn–Mn pairs at 3.27 Å and half at 5.66 Å", "energy_meV_per_magnetic_atom": -8.5}, {"order": "spins opposed in 1/3 of the Mn–Mn pairs at 3.27 Å and 2/3 at 5.66 Å", "energy_meV_per_magnetic_atom": -6.3}, {"order": "parallel spins", "energy_meV_per_magnetic_atom": 0}]}, "structure": {"origin_choice": 2, "cell": {"a": 9.235}, "sites": [["Ca", "16c", 0, 0, 0], ["Mn", "16d", 0.5, 0.5, 0.5], ["O", "32e", 0.2543, 0.2543, 0.2543]], "relaxed_in": "r²SCAN+U (U = 1.7 eV on Mn)", "starting_structure": "a calculated one from the Materials Project"}, "ground_state": {"method": "r²SCAN+U", "program": "dft", "energy_above_hull_meV_per_atom": 24}, "notes_on_the_results": {"notes": ["By their coarse meshes of k-points, the list's energies can be several meV off.", "Spins are opposed in 2/3 of the Mn–Mn pairs at 3.27 Å.", "This is the lowest state found from five collinear starts. The list's distances and energies, per Mn, are from rougher runs with fewer k-points, on the structure relaxed from parallel spins. With the full k-points, and relaxed only where that promised a gain, this state lies 11.8 meV per Mn below parallel spins. Relaxing this order promised next to no gain, so its structure is the one to which the parallel start relaxed."]}}